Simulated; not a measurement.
{"formula": "Ba2InWO6", "space_group": "I4/mmm", "property": "Bader charges", "method": {"name": "r²SCAN+U (U = 3 eV on W), with Bader's analysis of the density", "program": "our DFT code", "known_error": "In our tests on over 100 crystals, our DFT code's and VASP's mean charges of an element differed by 0.01 e in the median, and by about 0.3 e at most, in perchlorates, where our DFT code's match a calculation with all the electrons."}, "notes": ["A Bader charge is not an oxidation state: in a salt it's usually smaller, and in an alloy it also counts how the atoms share the space.", "Our own script averages the atoms' charges, and gives any maximum of the density on a bond between two like atoms of a non-metal or metalloid to those atoms.", "The values leave out spin–orbit coupling.", "The remaining notes are on the crystal's structure and ground state.", "The gap in r²SCAN+U may be too narrow, but a U on Mo or W can also open a gap in a crystal that is really a metal.", "The magnetic orders were compared without spin–orbit coupling, which is strong on W, and can change which is lowest.", "r²SCAN+U can choose the wrong magnetic order, or give one to a crystal that really has none.", "A U can give moments to a compound with one d electron that really has none, as it does the metal SrVO₃, and VO₂, whose ions really pair."], "values": {"mean_charges_e": {"Ba": 1.59, "In": 2.01, "W": 2.85, "O": -1.34}, "mean_basin_volumes_Å3": {"Ba": 21.9, "In": 10.9, "W": 9.5, "O": 13.0}}, "structure": {"cell": {"a": 5.896, "c": 8.173}, "sites": [["Ba", "4d", 0, 0.5, 0.25], ["In", "2a", 0, 0, 0], ["W", "2b", 0, 0, 0.5], ["O", "4e", 0, 0, 0.2661], ["O", "8h", 0.2577, 0.2577, 0]], "relaxed_in": "r²SCAN+U (U = 3 eV on W)", "starting_structure": "a calculated one from the Alexandria database"}, "ground_state": {"method": "r²SCAN+U", "program": "our DFT code", "energy_above_hull_meV_per_atom": 22, "magnetic_order": "antiferromagnetic"}, "run_times": {"this_property": ["Our DFT code, r²SCAN+U single point with Bader charges (20 atoms, 192 k-points, spin-polarised): 33 s on 16 vCPUs (AMD EPYC)."]}}